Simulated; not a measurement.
{"formula": "SmOBr", "space_group": "P4/nmm", "property": "relaxed structure and formation energy", "method": {"name": "r²SCAN+rVV10", "program": "our DFT code", "known_error": "On layered crystals in our tests, it missed measured formation enthalpies by 0.08 eV per atom and volumes by 1.9% on average. Its competing phases and elements may have used any of our builds. Put on one zero, their energies agreed within 0.13 meV per atom in nine of ten, but about one magnetic run in fifty ended in another state."}, "notes": ["The hull is built from a list of measured and predicted phases of these elements, in the same method. Most of those were relaxed by a learned potential and then loosely by DFT, which in a few left the potential's cell as it was.", "The formation energy is relative to rhombohedral Sm, O₂ molecules and solid Br₂.", "Our list of phases has no other structure of this formula, so none was compared.", "Sm is calculated as trivalent, with its 4f electrons held in the core, so their moment and levels are left out. Its PAW file is pslibrary's, regenerated with an added f projector that was set by agreement with VASP.", "Holding 4f in the core leaves false steps in formation energy from one lanthanide to the next. In our tests against measurement, and relative to La₂O₃, the sesquioxides in plain r²SCAN are bound too weakly by 0.4 eV for each Pr, 0.25 for Nd and 0.1 for Sm, and too strongly by up to 0.1 for Tb to Er and 0.2 for Tm. Gd's and Lu's, with 4f in the valence, are 0.15 and 0.2 too weak on that scale. The steps are smaller in alloys. The energy above the hull mostly cancels these steps. A frozen 4f shell overstates the lanthanides' contraction. In our r²SCAN tests against measured cells, insulators' volumes were typically 2% too large with Pr or Nd and 1 to 2% too small with Dy to Tm, against 0.5% too large with Y, La or Lu. Sm's empty 4f level may really lie below the conduction band, and narrow the gap.", "The gap in r²SCAN+rVV10 is usually too narrow, unless a real 4f level lies inside it."], "values": {"formation_energy_eV_per_atom": -3.251, "energy_above_hull_meV_per_atom": 0, "band_gap_eV": 4.86, "gap_is_direct": true, "least_direct_gap_eV": 4.86, "density_g_per_cm3": 6.66, "volume_Å3_per_atom": 20.46, "magnetic_order_without_4f_moments": "none", "dimensions_of_bonding": 2, "is_polar": false, "nearest_neighbours_Å": {"Sm–O": 2.29, "Sm–Br": 3.2}, "neighbours": {"Sm": "4 O at 2.29 Å, 6 Br (4 at 3.20, 1 at 3.91 and 1 at 4.00 Å) and 8 Sm (4 at 3.64 and 4 at 3.94 Å)", "O": "4 Sm at 2.29 Å", "Br": "6 Sm (4 at 3.20, 1 at 3.91 and 1 at 4.00 Å)"}, "lowest_mixture_of_other_formulas": [{"formula": "Sm3O4Br", "space_group": "Cmcm", "share_of_atoms": 0.667, "formation_energy_eV_per_atom": -3.582, "structure_is_by_analogy": true}, {"formula": "SmBr3", "space_group": "Cmcm", "share_of_atoms": 0.333, "formation_energy_eV_per_atom": -2.167, "structure_is_from": "the Materials Project"}], "energy_above_that_mixture_meV_per_atom": -141}, "measured": ["Measured at an unlisted temperature: a = 3.945 Å and c = 7.904 Å (Haeuseler and Jung, Materials Research Bulletin 21, 1291, 1986; COD 1530050). The relaxed volume is 0.2% smaller. In the measured cell, the relaxed fractional coordinates put every atom within 0.02 Å of its measured place.", "The measured enthalpy of formation is −3.252 eV per atom, with estimated heat capacities, at 298 K, by Knudsen effusion, taken here to be of the form with space group P4/nmm (Work, thesis, 1972). Measured enthalpies take bromine as liquid, and the calculation as solid.", "A measured enthalpy of formation is usually for about 298 K, and from the elements in their standard states. It includes zero-point motion and the heat that the compound and its elements take up from 0 K, which a calculated formation energy leaves out.", "Measured: density 6.616 g/cm³.", "Measured: formation enthalpy -941.3 kJ/mol (with estimated heat capacities, at 298 K, by Knudsen effusion).", "Measured: volume 20.50 Å³/atom (diffraction)."], "structure": {"origin_choice": 2, "cell": {"a": 3.94, "c": 7.909}, "sites": [["Sm", "2c", 0.25, 0.25, 0.1479], ["O", "2a", 0.75, 0.25, 0], ["Br", "2c", 0.25, 0.25, 0.6531]], "relaxed_in": "r²SCAN+rVV10", "before_relaxation": {"source": "a measured one from the Crystallography Open Database", "space_group": "P4/nmm", "origin_choice": 2, "cell": {"a": 3.945, "c": 7.904}, "sites": [["Sm", "2c", 0.25, 0.25, 0.1464], ["O", "2a", 0.75, 0.25, 0], ["Br", "2c", 0.25, 0.25, 0.655]]}}, "notes_on_the_results": {"notes": ["DFT reaches this structure both by itself and after a learned potential has taken the relaxation's first steps. No distortion of lower symmetry was looked for, except any that an order of spins or orbitals brings, so the crystal may be unstable against one.", "Through its 4 O and 6 Br, Sm shares faces with 8 Sm, edges with 4 Sm, and corners with 6 Sm.", "The strongest bonds, judged by their lengths, form layers, and the shortest contact between those is Br–Br at 3.69 Å.", "No moments survive from a start with parallel spins.", "The band gap is direct, at Γ."]}, "run_times": {"relaxation_and_ground_state": ["Our DFT code, r²SCAN+rVV10 single point, 2 runs (6 atoms, 64 k-points, spin-polarised): 7 s each on 4 vCPUs (AMD EPYC).", "Our DFT code, r²SCAN+rVV10 relaxation, 5 runs (6 atoms): from 6 s (64 k-points, 2 steps) to 10 s (64 k-points, 8 steps) on 4 vCPUs (AMD EPYC), summing to 38 s.", "Our DFT code, r²SCAN+rVV10 single point with band energies, 2 runs (6 atoms, 64 k-points): 5 s (bands at 10 k-points) and 8 s (bands at 69 k-points) on 4 vCPUs (AMD EPYC).", "Together these used 4.3 vCPU-minutes."]}}